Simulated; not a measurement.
{"formula": "BaBiAlSe4", "space_group": "P2_1/m", "property": "electric field gradients and quadrupole couplings", "method": {"name": "r²SCAN+rVV10", "program": "dft", "known_error": "In our tests on 74 crystals, 83 quadrupole couplings of various elements lay typically 10% from the measured ones, and within 25% four times in five, though small ones can be far off."}, "notes": ["The gradients are for atoms at rest. Vzz is the tensor's principal value of largest size. A coupling is the size of eQVzz/h, for the isotope's tabulated quadrupole moment Q (Stone, IAEA, INDC(NDS)-0833, 2021, and for Bi arXiv:2503.19488). A site's number counts its element's sites in the structure's order. The gradients are calculated with harder PAW data than usual, which can change the gradients at elements other than Bi by about a tenth.", "Spin–orbit coupling is left out, which can move the gradients at and beside Bi. In our tests it moved some heavy elements' by next to nothing, and Bi's in Bi₂Se₃ by over half.", "The remaining notes are on the crystal's structure and ground state.", "Without spin–orbit coupling, the gap in r²SCAN+rVV10 of a compound of Pb, Bi or Po can be far wider than the real one, as it is in PbTe and Bi₂Te₃.", "With spin–orbit coupling a gap in r²SCAN+rVV10 is usually too narrow, so it needn't be nearer the real one than the gap without."], "caution": "Some of these results are doubtful; see the notes after them.", "structure": {"cell": {"a": 6.877, "b": 7.056, "c": 8.725, "beta": 107.96}, "sites": [["Ba", "2e", 0.2444, 0.25, 0.4411], ["Bi", "2e", 0.2685, 0.25, 0.9635], ["Al", "2e", 0.726, 0.25, 0.8174], ["Se", "2e", 0.9239, 0.25, 0.6409], ["Se", "2e", 0.9371, 0.25, 0.0878], ["Se", "4f", 0.5052, 0.0086, 0.2297]], "relaxed_in": "r²SCAN+rVV10", "starting_structure": "a calculated one from the Alexandria database"}, "values": {"sites": {"Ba": {"Vzz_1e21_V_per_m2": -5.61, "asymmetry": 0.11, "isotope": "137Ba", "quadrupole_coupling_size_MHz": 32.0, "highest_NQR_line_MHz": 16.1}, "Bi": {"Vzz_1e21_V_per_m2": 24.7, "asymmetry": 0.76, "Vzz_axis": "along b", "isotope": "209Bi", "quadrupole_coupling_size_MHz": 252, "highest_NQR_line_MHz": 39.9}, "Al": {"Vzz_1e21_V_per_m2": -0.48, "asymmetry": 0.07, "isotope": "27Al", "quadrupole_coupling_size_MHz": 1.72, "highest_NQR_line_MHz": 0.514}, "Se1": {"Vzz_1e21_V_per_m2": -10.5, "asymmetry": 0.16}, "Se2": {"Vzz_1e21_V_per_m2": 15.7, "asymmetry": 0.96}, "Se3": {"Vzz_1e21_V_per_m2": 8.31, "asymmetry": 0.5}}}, "ground_state": {"method": "r²SCAN+rVV10", "program": "dft", "energy_above_hull_meV_per_atom": 75, "magnetic_order": "none"}, "notes_on_the_results": {"notes": ["By Löwdin's projections, Bi's p orbital along the axis of Vzz holds 0.68 electrons, and the two across it 0.74 each on average. These counts move charge from anions to cations, so they compare only between sites with like neighbours, and to about 0.03 electron. In our tests an imbalance of under 0.2 electron followed the gradient poorly.", "Where the asymmetry is near 1, Vzz's sign and axis say little."]}, "run_times": {"this_property": ["r²SCAN+rVV10 single point with electric field gradients (14 atoms, 96 k-points, 800 eV cutoff): 35 s on 16 vCPUs (AMD EPYC).", "r²SCAN+rVV10 single point (14 atoms, 96 k-points): 18 s on 16 vCPUs (AMD EPYC).", "Together these used 14 vCPU-minutes."]}}